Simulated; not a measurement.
{"formula": "CuIn3P2Te2", "space_group": "P-4m2", "property": "point defect", "of": {"defect": "Mg on In's site", "site": ["In", "1d", 0, 0, 0.5]}, "method": {"name": "HSE06 supercell at one k-point, with the atoms held where r²SCAN+rVV10 left them after a search in PBEsol, and corrected for its size", "program": "VASP 6.6.1, with our DFT code for the band gap and the permittivities, and pydefect 0.10.1 for the correction", "known_error": "Only two deep acceptors' levels were checked, which were 0.06 and 0.13 eV deeper than measured."}, "notes": ["Only the nearest neighbours are listed, so longer bonds may be left out.", "A shallow level's depth isn't the hybrid's own, since the model takes its mass and permittivity from the study in r²SCAN.", "The remaining notes are on the crystal's structure and ground state.", "The ground state's two gaps alone don't show whether spin–orbit coupling has inverted the bands.", "r²SCAN+rVV10 puts Cu's and Ag's filled d levels too high, so such a compound's gap is typically 0.6 to 1.1 eV too narrow, and can close.", "With spin–orbit coupling a gap in r²SCAN+rVV10 is usually too narrow, unless the bands are inverted, so it needn't be nearer the real one than the gap without."], "caution": "Some of these results are doubtful; see the notes after them.", "values": {"host_band_gap_eV": 0.8, "stable_charges": [0, -1], "transition_levels": [{"charges": "0/-1", "above_valence_band_eV": 0.04, "below_conduction_band_eV": 0.76, "kind": "shallow acceptor"}]}, "structure": {"cell": {"a": 4.262, "c": 12.137}, "sites": [["Cu", "1a", 0, 0, 0], ["In", "1d", 0, 0, 0.5], ["In", "2f", 0.5, 0.5, 0.2639], ["P", "2g", 0, 0.5, 0.3817], ["Te", "2g", 0, 0.5, 0.8845]], "relaxed_in": "r²SCAN+rVV10", "starting_structure": "a calculated one, made by putting other elements into a structure from the Materials Project or the Crystallography Open Database and relaxing it with the learned potential PET-OMat"}, "ground_state": {"method": "r²SCAN+rVV10", "program": "our DFT code", "energy_above_hull_meV_per_atom": 12, "magnetic_order": "none"}, "notes_on_the_results": {"notes": ["Charges from +1 to −1 were calculated, in a supercell of 48 atoms whose images lie 9.5 Å apart. There, at one mean-value k-point, away from Γ, VASP relaxed nine defect structures with PBEsol, and then, with r²SCAN+rVV10, the best at each charge that the defect held. A relaxation stops, often at its first step in the second functional, once it is predicted to gain under 4 meV more in the first or 8 meV in the second, and that gain is counted. One that runs out of steps may have up to 50 meV left. The size correction (after Kumagai and Oba) uses a static permittivity of 12.0 to 12.2 by axis, from our DFT code's perturbation theory with r²SCAN. That functional gives this crystal a direct gap of only 0.32 eV, so the permittivity is a rough one, from a coarse k-mesh that avoids the points of high symmetry. Of two sites it is on the one that is lowest at a charge of −1, by 0.05 eV in PBEsol. Its other charges were started only there, and on another site its levels may differ.", "VASP then ran HSE06 on two of the defect's structures and on the perfect cell, with the atoms held. Those are the states that were stable in r²SCAN or might become so, and the hybrid hasn't tested any other charge. The valence-band top is the perfect cell's highest level, moved by r²SCAN's step from its k-point to the true top, and the gap of 0.8 eV is HSE06's by our DFT code. These values leave out spin–orbit coupling, which narrows the ground state's gap by 0.12 eV.", "As the Fermi level rises through the gap, the defect's charge goes from 0 to −1. (0/−1) is shallow: no deeper state of its hole was found, and a hydrogen-like model with a calculated band mass of 0.46 free-electron masses binds it by roughly 0.043 eV. No positive state was found to be stable in the gap.", "Counting from the valence-band top, the study from r²SCAN+rVV10's energies, in the same gap, has (0/−1) shallow, about 0.043 eV from the valence-band top by a hydrogen-like model.", "At a charge of −1, it has 4 P at 2.52 Å, where In had 4 P at 2.57 Å.", "In HSE06 some of the charge is in a band at a charge of 0, so that state is left out.", "These further numbers aren't settled. A state at a charge of 0 isn't counted, since some of the charge is in a band. If it is counted, then by HSE06's own states, at 0 and −1, (0/−1) lies 0.07 eV above the valence-band top. The energy of so spread a hole depends on the cell. At its one k-point, the perfect crystal's highest filled level lies 0.15 eV below the valence-band top, and the hole gains up to 0.10 eV by exchange with itself."]}, "run_times": {"this_property": ["Our DFT code, r²SCAN single point, 2 runs (8 atoms): 10 s (50 k-points) and 14 s (243 k-points) on 4 vCPUs (AMD EPYC).", "Our DFT code, r²SCAN single point with band energies, 4 runs (8 atoms): from 10 s (147 k-points, bands at 4 k-points) to 25 s (100 k-points, bands at 78 k-points) on 4 vCPUs (AMD EPYC), summing to 58 s.", "Our DFT code, HSE06 single point with band energies (8 atoms, 147 k-points, bands at 3 k-points): 2.2 min on 16 vCPUs (AMD EPYC).", "Our DFT code, HSE06 single point (8 atoms, 147 k-points): 69 s on 16 vCPUs (AMD EPYC).", "Our DFT code, r²SCAN DFPT permittivity and Born charges with their ground state (8 atoms, 36 k-points): 4.1 min on 4 vCPUs (AMD EPYC).", "Our DFT code, r²SCAN DFPT Γ-point phonons with their ground state (8 atoms, 36 k-points): 12 min on 4 vCPUs (AMD EPYC).", "pydefect, finite-size charge corrections, 9 runs: 2 to 3 s each on 4 vCPUs (AMD EPYC), summing to 24 s.", "Its runs, timed or not, include those on the perfect crystal, and the semilocal search for the defect's structures."]}}